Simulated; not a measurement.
{"formula": "PbTh2N2", "space_group": "I4/mmm", "property": "orbital make-up of the electronic states", "method": {"name": "r²SCAN, with Löwdin's projections of the states", "program": "our DFT code", "known_error": "In our tests on 61 crystals, our DFT code and VASP agreed within 0.05 eV on a centre and 1 point on a share nine times in ten, but another choice of orbitals often changes a share by 10 to 60% of itself, and typically moves a centre by 0.1 eV, or by 0.3 for an early metal's d and 0.7 for a metal's p."}, "notes": ["Our DFT code projects the states on free atoms' orbitals, made orthogonal by Löwdin's method, and our own script averages over energy, so counts and shares are approximate.", "A shell's centre is the mean energy of the middle 80% of its filled states, over all its element's atoms, and its marks are the means around their 10% and 90% points. Its count includes its share of the bonds, so a formally empty shell has one too.", "What a shell has below the lowest energy that is counted, as in the 2s bands of N, O and F, is left out, so its count can be short.", "Energies are from the Fermi level, and states are counted down to −12 eV, or −17 for Pb 6s. A shell may have gaps between its marks, so its centre is a mean and needn't be a level. Weight in a distant band can pull a mark far out, and the centre too.", "Densities of states are of both spins, and are converged to about 5%, except beside narrow peaks and in dips. Those at the Fermi level are averaged over about 0.1 eV, so beside a steep edge they take in its tail.", "The rest of the states lies in shells that aren't named, such as most elements' outer s, or in no orbital, as between the atoms. Most metals' empty p shells aren't projected on, so their neighbours' counts and shares take in part of that weight.", "The d shell of Th is wide enough to take in part of the neighbours' states, so its weight in the filled states and at the Fermi level can be too high.", "The f shell of Th is empty in the free atom, so its count is mixed in from other states, and its weight in the filled states and at the Fermi level depends much on the projection.", "These states are calculated without spin–orbit coupling, which would split Pb 6p, Th 5f and Th 6d."], "caution": "The crystal's structure or ground state is in some doubt; see the notes after the results.", "values": {"filled_shells": {"Pb 6s": {"electrons_per_atom": 1.7, "centre_eV": -7.98, "lower_mark_eV": -8.5, "upper_mark_eV": -6.6}, "Pb 6p": {"electrons_per_atom": 2.8, "centre_eV": -0.92, "lower_mark_eV": -2.6, "upper_mark_eV": -0.2}, "Th 6d": {"electrons_per_atom": 1.9, "centre_eV": -3.12, "lower_mark_eV": -6.9, "upper_mark_eV": -1.0}, "Th 5f": {"electrons_per_atom": 0.6, "centre_eV": -2.16, "lower_mark_eV": -4.0, "upper_mark_eV": -0.4}, "N 2p": {"electrons_per_atom": 3.7, "centre_eV": -2.88, "lower_mark_eV": -3.9, "upper_mark_eV": -1.5}}, "states_at_the_fermi_level_per_eV_per_atom": 0.32, "mean_states_per_eV_per_atom_in_ranges_from_the_fermi_level": {"−1.5 to 0 eV": 0.53, "−0.3 to 0 eV": 0.53, "0 to 0.3 eV": 0.24, "0 to 1.5 eV": 0.17}, "shares_at_the_fermi_level_percent": {"Pb 6p": 58, "Th 6d": 15, "Th 5f": 11, "N 2p": 8, "Pb 6s": 2, "the rest": 6}, "states_at_the_fermi_level_per_eV_per_atom_of_its_element": {"Pb 6s": 0.034, "Pb 6p": 0.94, "Th 6d": 0.12, "Th 5f": 0.085, "N 2p": 0.064}}, "structure": {"cell": {"a": 4.036, "c": 14.776}, "sites": [["Pb", "2a", 0, 0, 0], ["Th", "4e", 0, 0, 0.3285], ["N", "4d", 0, 0.5, 0.25]], "relaxed_in": "r²SCAN", "starting_structure": "a calculated one from the Alexandria database"}, "ground_state": {"method": "r²SCAN", "program": "our DFT code", "energy_above_hull_meV_per_atom": 0, "magnetic_order": "antiferromagnetic", "kind_of_order_is_decided_in_this_method": false}, "notes_on_the_results": {"notes": ["Within 1.5 eV of the Fermi level the density of states, per eV and atom and averaged over about 0.1 eV, is highest (0.92) at the lower end of that range. Within 1.5 eV of the Fermi level it is lowest (0.14) at +0.85 eV.", "The remaining notes are on the crystal's structure and ground state.", "The magnetic order is undecided, since the lowest states are too close to rank with confidence. Only some starts reach its moments, and DFT often gives such a metal moments that the real one lacks, so this one's may not be real.", "Spin–orbit coupling takes the ground state's density of states at the Fermi level from 0.32 to 0.26 per eV per atom.", "The moments vanish in a run with spin–orbit coupling, so the magnetic order that is given may exist only without it."]}, "run_times": {"this_property": ["Our DFT code, r²SCAN single point with density of states (10 atoms, 294 k-points, 2,028-point k-mesh for the density of states, spin-polarised): 1.9 min on 16 vCPUs (Intel Xeon)."]}}